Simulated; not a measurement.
{"formula": "Hf3PdPt2Zn2Al", "space_group": "Amm2", "property": "orbital make-up of the electronic states", "method": {"name": "r²SCAN, with Löwdin's projections of the states", "program": "our DFT code", "known_error": "In our tests on 61 crystals, our DFT code and VASP agreed within 0.05 eV on a centre and 1 point on a share nine times in ten, but another choice of orbitals often changes a share by 10 to 60% of itself, and typically moves a centre by 0.1 eV, or by 0.3 for an early metal's d and 0.7 for a metal's p."}, "notes": ["Our DFT code projects the states on free atoms' orbitals, made orthogonal by Löwdin's method, and our own script averages over energy, so counts and shares are approximate.", "A shell's centre is the mean energy of the middle 80% of its filled states, over all its element's atoms, and its marks are the means around their 10% and 90% points. Its count includes its share of the bonds, so a formally empty shell has one too.", "In our tests against measurement (in arXiv:1505.05245 and arXiv:2007.11150), r²SCAN put the d states of Zn and Cd 1.6 to 3.2 eV too high.", "Energies are from the Fermi level, and states are counted down to −12 eV, or −17 for Hf 5d, Zn 3d and Al 3p. A shell may have gaps between its marks, so its centre is a mean and needn't be a level. Weight in a distant band can pull a mark far out, and the centre too.", "Densities of states are of both spins, and are converged to about 5%, except beside narrow peaks and in dips. Those at the Fermi level are averaged over about 0.1 eV, so beside a steep edge they take in its tail.", "The rest of the states lies in shells that aren't named, such as most elements' outer s, or in no orbital, as between the atoms. Most metals' empty p shells aren't projected on, so their neighbours' counts and shares take in part of that weight.", "These states are calculated without spin–orbit coupling, which would split Hf 5d and Pt 5d."], "values": {"filled_shells": {"Hf 5d": {"electrons_per_atom": 3.1, "centre_eV": -2.8, "lower_mark_eV": -6.1, "upper_mark_eV": -0.4}, "Pd 4d": {"electrons_per_atom": 9.3, "centre_eV": -3.85, "lower_mark_eV": -5.4, "upper_mark_eV": -2.5}, "Pt 5d": {"electrons_per_atom": 8.9, "centre_eV": -4.33, "lower_mark_eV": -5.7, "upper_mark_eV": -2.8}, "Zn 3d": {"electrons_per_atom": 9.9, "centre_eV": -7.33, "lower_mark_eV": -7.5, "upper_mark_eV": -6.7}, "Al 3p": {"electrons_per_atom": 2.5, "centre_eV": -3.24, "lower_mark_eV": -6.7, "upper_mark_eV": -0.4}}, "states_at_the_fermi_level_per_eV_per_atom": 0.45, "mean_states_per_eV_per_atom_in_ranges_from_the_fermi_level": {"−1.5 to 0 eV": 0.55, "−0.3 to 0 eV": 0.53, "0 to 0.3 eV": 0.48, "0 to 1.5 eV": 0.47}, "shares_at_the_fermi_level_percent": {"Hf 5d": 52, "Al 3p": 10, "Pt 5d": 7, "Pd 4d": 3, "the rest": 27}, "states_at_the_fermi_level_per_eV_per_atom_of_its_element": {"Hf 5d": 0.7, "Pd 4d": 0.14, "Pt 5d": 0.15, "Zn 3d": 0.008, "Al 3p": 0.41}}, "structure": {"cell": {"a": 3.451, "b": 12.508, "c": 7.123}, "sites": [["Hf", "2a", 0, 0, 0], ["Hf", "4d", 0, 0.2045, 0.407], ["Pd", "2a", 0, 0, 0.6007], ["Pt", "4e", 0.5, 0.1632, 0.1098], ["Zn", "4e", 0.5, 0.1341, 0.7358], ["Al", "2b", 0.5, 0, 0.3475]], "relaxed_in": "r²SCAN", "starting_structure": "a calculated one from the Open Quantum Materials Database"}, "ground_state": {"method": "r²SCAN", "program": "our DFT code", "energy_above_hull_meV_per_atom": 0, "magnetic_order": "none"}, "notes_on_the_results": {"notes": ["Within 1.5 eV of the Fermi level the density of states, per eV and atom and averaged over about 0.1 eV, is highest (0.86) at +1.45 eV. Within 1.5 eV of the Fermi level it is lowest (0.22) at +0.45 eV."]}, "run_times": {"this_property": ["Our DFT code, r²SCAN single point with density of states (9 atoms, 360 k-points, 2,299-point k-mesh for the density of states): 62 s on 16 vCPUs (AMD EPYC)."]}}